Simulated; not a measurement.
{"formula": "Tl4Pd3Cl10", "space_group": "I-42d", "property": "relaxed structure and formation energy", "method": {"name": "r²SCAN+rVV10", "program": "our DFT code"}, "notes": ["A learned potential took the relaxation's first steps, and DFT finished it. No distortion of lower symmetry was looked for, except any that an order of spins or orbitals brings, so the crystal may be unstable against one.", "The values with spin–orbit coupling rest on a further run, with no atom moved. All the others leave it out. In our tests on six compounds, our DFT code and VASP differed by 0.01 eV per atom on average in the coupling's effect on the formation energy.", "The hull is built from a list of measured and predicted phases of these elements, in the same method. Most of those were relaxed by a learned potential and then loosely by DFT, which in a few left the potential's cell as it was.", "In our tests the cohesive energies of 22 transition metals missed by 0.4 eV per atom on average, and a compound carries its elements' errors in proportion.", "Without spin–orbit coupling, which lowers free atoms of Tl, Pb, Bi and Po, the cohesive energy is too high.", "A label such as Tl1 counts that element's sites, in the structure's order.", "Our list of phases has no other structure of this formula, so none was compared.", "In our tests on compounds of Rh, Ir, Pd, Pt or Au with oxygen or a halogen, the gap in r²SCAN+rVV10 was typically 30 to 50% narrower than HSE06's, which may itself be too wide."], "values": {"formation_energy_eV_per_atom": -0.978, "energy_above_hull_meV_per_atom": 1, "cohesive_energy_eV_per_atom": 3.09, "band_gap_eV": 1.28, "gap_is_direct": true, "least_direct_gap_eV": 1.28, "density_g_per_cm3": 5.72, "volume_Å3_per_atom": 25.48, "magnetic_order": "none", "formation_energy_with_spin_orbit_eV_per_atom": -0.934, "band_gap_with_spin_orbit_eV": 1.24, "least_direct_gap_with_spin_orbit_eV": 1.24, "dimensions_of_bonding": 3, "is_polar": false, "nearest_neighbours_Å": {"Pd–Cl": 2.3, "Tl–Cl": 3.12}, "neighbours": {"Tl1": "8 Cl at 3.12 to 3.43 Å and 1 Tl at 3.71 Å [TlCl₈ cube; 2 more Cl at 4.01 Å]", "Tl2": "11 Cl at 3.14 to 3.70 Å", "Tl3": "10 Cl at 3.20 to 3.54 Å", "Pd1": "6 Cl (2 at 2.31, 2 at 2.32 and 2 at 2.90 Å) [PdCl₄ square]", "Pd2": "4 Cl at 2.30 to 2.34 Å [PdCl₄ square, angles 87 to 94°]", "Cl1": "1 Pd at 2.31 Å and 3 Tl (1 at 3.14 and 2 at 3.23 Å)", "Cl2 and Cl3": "1 Pd at 2.31 Å and 4 Tl at 3.12 to 3.70 Å", "Cl4": "2 Pd at 2.32 and 2.34 Å (119° apart) and 3 Tl (1 at 3.33, 1 at 3.54 and 1 at 3.70 Å)", "Cl5": "1 Pd at 2.32 Å and 5 Tl at 3.25 to 3.43 Å", "Cl6": "2 Pd at 2.30 and 2.90 Å (176° apart) and 4 Tl at 3.22 to 3.45 Å"}, "shortest_distances_of_other_pairs_Å": {"Pd–Pd": 3.47, "Tl–Pd": 3.92}, "lowest_mixture_of_other_formulas": [{"formula": "TlPdCl3", "space_group": "Pm-3m", "share_of_atoms": 0.735, "formation_energy_eV_per_atom": -0.945, "structure_is_from": "our own calculations"}, {"formula": "Tl3PdCl5", "space_group": "Pbca", "share_of_atoms": 0.265, "formation_energy_eV_per_atom": -1.075, "structure_is_from": "the Materials Project"}], "energy_above_that_mixture_meV_per_atom": 1}, "measured": ["Measured at an unlisted temperature: a = 15.956 Å and c = 14.146 Å (Schüpp and Keller, Zeitschrift für anorganische und allgemeine Chemie 625, 241, 1999; COD 1521907). The relaxed volume is 3.8% smaller. In the measured cell, the relaxed fractional coordinates put every atom within 0.12 Å of its measured place.", "Measured: volume 26.48 Å³/atom (diffraction)."], "structure": {"cell": {"a": 15.773, "c": 13.927}, "sites": [["Tl", "8c", 0, 0, 0.1333], ["Tl", "8d", 0.2436, 0.25, 0.125], ["Tl", "16e", 0.0452, 0.2441, 0.3568], ["Pd", "8d", 0.8981, 0.25, 0.125], ["Pd", "16e", 0.0146, 0.109, 0.6143], ["Cl", "8d", 0.0443, 0.25, 0.125], ["Cl", "8d", 0.7516, 0.25, 0.125], ["Cl", "16e", 0.082, 0.6369, 0.5153], ["Cl", "16e", 0.0932, 0.621, 0.7503], ["Cl", "16e", 0.1024, 0.6487, 0.2456], ["Cl", "16e", 0.1113, 0.6199, 0.9781]], "relaxed_in": "r²SCAN+rVV10", "before_relaxation": {"source": "a measured one from the Crystallography Open Database", "space_group": "I-42d", "cell": {"a": 15.956, "c": 14.146}, "sites": [["Tl", "8c", 0, 0, 0.1354], ["Tl", "8d", 0.2417, 0.25, 0.125], ["Tl", "16e", 0.045, 0.2459, 0.3557], ["Pd", "8d", 0.9, 0.25, 0.125], ["Pd", "16e", 0.0128, 0.1098, 0.6121], ["Cl", "8d", 0.0436, 0.25, 0.125], ["Cl", "8d", 0.7557, 0.25, 0.125], ["Cl", "16e", 0.0815, 0.6356, 0.5191], ["Cl", "16e", 0.0953, 0.6177, 0.7493], ["Cl", "16e", 0.1005, 0.6493, 0.2426], ["Cl", "16e", 0.1138, 0.6158, 0.9719]]}}, "notes_on_the_results": {"notes": ["Through its 8 Cl, Tl1 shares faces with 3 Tl, edges with 6 Tl and 4 Pd, and corners with 4 Tl and 2 Pd. Through its 11 Cl, Tl2 shares faces with 6 Tl and 2 Pd, edges with 2 Tl and 2 Pd, and corners with 6 Tl and 5 Pd. Through its 10 Cl, Tl3 shares faces with 4 Tl and 2 Pd, edges with 2 Tl and 4 Pd, and corners with 10 Tl. Through its 6 Cl, Pd1 shares faces with 6 Tl, edges with 2 Tl, and corners with 3 Tl and 2 Pd (Pd–Cl–Pd 176°). Through its 4 Cl, Pd2 shares edges with 6 Tl, and corners with 2 Tl and 3 Pd (Pd–Cl–Pd 119 to 176°).", "The formation energy is relative to hcp Tl, fcc Pd (ferromagnetic in r²SCAN+rVV10, unlike the real metal; the moments lower that metal by about 10 meV per Pd atom) and Cl₂ molecules.", "The relaxed crystal is itself among the listed phases, one from the Materials Project, and the Materials Project or the COD lists a sample in its space group.", "No moments survive from a start with parallel spins.", "The band gap is direct, at Γ."], "on_the_method": {"known_error": "On compounds with a large volume per atom in our tests, it missed measured formation enthalpies by 0.06 eV per atom and volumes by 1.7% on average. Its competing phases and elements may have used any of our builds. Put on one zero, their energies agreed within 0.13 meV per atom in nine of ten, but about one magnetic run in fifty ended in another state."}}, "run_times": {"relaxation_and_ground_state": ["The learned potential PET-MAD, first guess at the structure, which DFT may not use (68 atoms): 20 s on 4 vCPUs (AMD EPYC).", "Our DFT code, r²SCAN+rVV10 single point, 2 runs (68 atoms): 10 s (4 k-points) and 52 s (2×2×2 k-mesh, spin-polarised) on 16 vCPUs.", "Our DFT code, r²SCAN+rVV10 relaxation, 2 runs (68 atoms): 32 s (3×3×3 k-mesh, 2 steps) and 39 s (2×2×2 k-mesh, 7 steps) on 16 vCPUs.", "Our DFT code, r²SCAN+rVV10 single point with band energies, 2 runs (68 atoms, 2×2×2 k-mesh): 18 s (bands at 9 k-points) and 33 s (bands at 3 k-points) on 16 vCPUs.", "Our DFT code, r²SCAN+rVV10+SOC single point with band energies (68 atoms, 4 k-points, bands at 5 k-points): 86 s on 16 vCPUs (AMD EPYC).", "Together these used 73 vCPU-minutes."]}}